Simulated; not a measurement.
{"formula": "Ni5O6", "space_group": "C2/m", "property": "lattice thermal conductivity", "of": {"temperature_K": 300}, "method": {"name": "the phonons' Boltzmann equation with three-phonon, four-phonon and isotope scattering but none by spins, and wave-like tunnelling between branches, on forces from r²SCAN+U", "program": "The DFT code, phono3py 4.13 and FourPhonon 1.3, with our own scripts for the force constants", "known_error": "In our test of r²SCAN near 300 K on 44 crystals that are bonded in three dimensions, it lay typically 13% above single crystals' measured values and 50% above polycrystals', and one in ten was off by a factor of 2. None of those was a metal or a magnet, or held hydrogen."}, "notes": ["The conductivity is a mean over directions, for the perfect lattice as it is at 0 K, whether or not that survives to this temperature.", "The force constants were fitted to the forces in 128 randomly displaced supercells, with Born charges found by perturbation theory with PBEsol+U, on the crystal as relaxed in that, with a U of 6.2 eV on Ni.", "The strongest bonds set the cubic forces' share, which says little of a loosely held atom.", "The carriers' medians are weighted by the heat that each mode carries, and that of the free path needn't be the product of the other two. These medians follow whichever modes still carry the heat, so more scattering can raise them.", "Branches are counted from the lowest at each wavevector.", "The phonons' mesh has 810 wavevectors, and a listed mode's share of the heat is that of all its equivalent wavevectors together. The modes nearest Γ also stand for the longer waves that the mesh misses, so their shares, and those of the lowest frequencies, depend on the mesh.", "Tunnelling between branches is in the conductivity, and is left out of the shares of the heat and of the medians.", "The grains' walls are taken to scatter every phonon. The values by axis within one grain have the bulk crystal's tunnelling.", "An element's sites are numbered in the order in which the structure lists them.", "The heat capacity and the diffusivity too are the vibrations' alone.", "Wavevectors q are in the reciprocal axes of the conventional cell.", "The remaining notes are on the crystal's structure and ground state.", "In our tests on oxides of divalent Mn or Ni, the gap in r²SCAN with a U was mostly too narrow, by up to 1.8 eV.", "r²SCAN+U can choose the wrong magnetic order, or give one to a crystal that really has none."], "caution": "The crystal's structure or ground state is in some doubt; see the notes after the results.", "values": {"conductivity_W_per_m_K": 12, "conductivity_by_axis_W_per_m_K": {"a": 12, "b": 12, "c": 12}, "isotopically_pure_conductivity_W_per_m_K": 12, "conductivity_in_100_nm_grains_W_per_m_K": 7.4, "conductivity_by_axis_within_one_100_nm_grain_W_per_m_K": {"a": 7.5, "b": 7.6, "c": 6.8}, "frequency_below_which_heat_is_carried_in_100_nm_grains_cm-1": {"50%": 112, "90%": 243}, "percent_of_heat_by_the_lowest_three_branches_in_100_nm_grains": 77, "lattice_thermal_diffusivity_mm2_per_s": 3.6, "isochoric_heat_capacity_MJ_per_m3_K": 3.35, "heat_carriers": {"median_free_path_nm": 49, "median_speed_km_per_s": 3.6, "median_lifetime_ps": 12, "percent_of_heat_capacity_that_carries_half_the_heat": 0.86}, "frequency_below_which_heat_is_carried_cm-1": {"50%": 86, "90%": 202}, "percent_of_heat_by_frequency_cm-1": {"0 to 50": 20, "50 to 100": 37, "100 to 150": 26, "150 to 200": 6, "200 to 250": 5, "250 to 300": 2, "over 300": 3}, "percent_of_heat_by_branch": {"1": 36, "2": 25, "3": 25, "4": 1, "5": 1, "6": 1, "7 to 33": 10}, "modes_that_carry_the_most_heat": [{"branch": 2, "at": "q = (1/9, 0, −1/9)", "equivalent_wavevectors": 2, "frequency_cm-1": 32, "speed_km_per_s": 3.7, "lifetime_ps": 160, "percent_of_heat": 3.3}, {"branch": 1, "at": "q = (1/9, 0, −1/9)", "equivalent_wavevectors": 2, "frequency_cm-1": 32, "speed_km_per_s": 3.6, "lifetime_ps": 160, "percent_of_heat": 3.1}, {"branch": 3, "at": "q = (0, 0, 1/9)", "equivalent_wavevectors": 2, "frequency_cm-1": 52, "speed_km_per_s": 6.7, "lifetime_ps": 46, "percent_of_heat": 3.0}, {"branch": 2, "at": "q = (0, 1/5, 1/9)", "equivalent_wavevectors": 4, "frequency_cm-1": 43, "speed_km_per_s": 3.8, "lifetime_ps": 79, "percent_of_heat": 3.0}, {"branch": 1, "at": "q = (0, 1/5, 0)", "equivalent_wavevectors": 2, "frequency_cm-1": 26, "speed_km_per_s": 3.4, "lifetime_ps": 130, "percent_of_heat": 2.4}, {"branch": 3, "at": "q = (0, 1/5, 0)", "equivalent_wavevectors": 2, "frequency_cm-1": 55, "speed_km_per_s": 7.0, "lifetime_ps": 30, "percent_of_heat": 2.3}, {"branch": 3, "at": "q = (1/9, 0, 0)", "equivalent_wavevectors": 2, "frequency_cm-1": 52, "speed_km_per_s": 6.6, "lifetime_ps": 35, "percent_of_heat": 2.2}, {"branch": 3, "at": "q = (1/9, 1/5, −1/9)", "equivalent_wavevectors": 4, "frequency_cm-1": 75, "speed_km_per_s": 6.2, "lifetime_ps": 20, "percent_of_heat": 2.0}], "heat_capacity_weighted_anharmonic_linewidth_percent_of_frequency": 1.5, "cubic_forces_at_classical_thermal_displacements_percent_of_harmonic": 16, "four_phonon_percent_of_heat_carrying_phonons_scattering": 4, "tunnelling_percent_of_conductivity": 3}, "structure": {"cell": {"a": 5.126, "b": 8.653, "c": 5.108, "beta": 111.01}, "sites": [["Ni", "2a", 0, 0, 0], ["Ni", "4g", 0, 0.3393, 0], ["Ni", "4h", 0, 0.1694, 0.5], ["O", "4i", 0.2571, 0, 0.7788], ["O", "8j", 0.2215, 0.1848, 0.2335]], "relaxed_in": "r²SCAN+U (U = 2.4 eV on Ni)", "starting_structure": "a calculated one from the Materials Project"}, "ground_state": {"method": "r²SCAN+U", "program": "dft", "energy_above_hull_meV_per_atom": 55, "magnetic_order": "ferrimagnetic", "kind_of_order_is_decided_in_this_method": false}, "notes_on_the_results": {"notes": ["The forces are those of the ferrimagnetic state that was calculated, at 0 K. Its spins or orbitals then have less symmetry than the crystal, so the fit averages the force constants over their domains, and misses the harmonic forces by 2.6%. Heat that the spins carry is left out, and so is their scattering of phonons. That scattering would lower the lattice's part, above all where the spins are disordered. In our test at 300 K, MnF₂, MnO and MnTe, and NiO and Fe₂O₃ with a U, came out at 0.7 to 1.4 times their measured conductivities, but Cr₂O₃ at 3.4 times.", "The conductivity would be 4% higher without four-phonon scattering, and unchanged in the relaxation-time approximation.", "Our own correction for the longest sound waves, which phono3py's mesh samples poorly, gives 13% of the conductivity.", "Tunnelling isn't calculated again for the mean values without four-phonon scattering, with one isotope of each element and in grains, but is held at 0.37 W/(m K).", "By the fitted force constants, the lowest optical mode at Γ is 178 cm⁻¹, with 97% of its kinetic energy on Ni (43% on Ni1 and 31% on Ni3); and the lowest mode of the waves that double the cell, at q = (0, 0, 1/2), is 107 cm⁻¹, moving the atoms mostly along b, with 70% of its kinetic energy on Ni (48% on Ni2 and 21% on Ni1) and 30% on O (19% on O2 and 11% on O1).", "A separate calculation of its harmonic spectrum, by frozen waves, found no imaginary mode at its own wavevectors.", "The remaining notes are on the crystal's structure and ground state.", "The magnetic order is undecided, since most of the net moment is that of Ni spins, alone or in chains or layers, on which the other spins' couplings largely cancel, and no order was obtained that differs only in that these alternate."]}, "run_times": {"this_property": ["Drawing of randomly displaced supercells: 2 s on 4 vCPUs (Intel Xeon).", "r²SCAN+U single point, 132 runs (spin-polarised): from 35 s (33 atoms, 45 k-points) to 6.0 min (55 atoms, 50 k-points) on 16 vCPUs, summing to 3.7 h.", "PBEsol+U single point, 5 runs (11 atoms, spin-polarised): from 11 s (60 k-points, light settings) to 37 s (360 k-points) on 4 vCPUs (AMD EPYC), summing to 91 s.", "PBEsol+U single point (11 atoms, 8×8×8 k-mesh, spin-polarised): 19 s on 16 vCPUs (AMD EPYC).", "PBEsol+U search for the lowest filling of the orbitals, 2 runs (11 atoms, 3×3×3 k-mesh, spin-polarised, light settings): 9 to 11 s each on 4 vCPUs (AMD EPYC).", "PBEsol+U relaxation (11 atoms, 192 k-points, spin-polarised, 7 steps): 20 s on 16 vCPUs (AMD EPYC).", "PBEsol+U single point with band energies, 2 runs (11 atoms, 360 k-points, spin-polarised): 14 s (bands at 50 k-points) and 30 s (bands at 369 k-points) on 16 vCPUs (AMD EPYC).", "PBEsol+U single point with band energies (11 atoms, 360 k-points, bands at 10 k-points, spin-polarised): 31 s on 4 vCPUs (AMD EPYC).", "PBEsol+U DFPT permittivity and Born charges with their ground state (11 atoms, 360 k-points, 1,440-point k-mesh for the field's response in a reduced basis, spin-polarised): 31 min on 32 vCPUs (AMD EPYC).", "phono3py and FourPhonon, phonon Boltzmann transport with three-phonon scattering and randomly sampled four-phonon processes, after a fit of force constants to given forces (11 atoms, 810 three-phonon q-points): 6.0 min on 16 vCPUs (AMD EPYC).", "Together these used 77 vCPU-hours."]}}